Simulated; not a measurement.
{"fragment": "H", "formula": "H", "covered_by": "Si*, 25 in the cell, or 15.9 a nm²", "face": "Rh(111)", "about": "Part of a network of reactions for the thermal atomic layer deposition of Rh on itself. The slab was cut from the crystal at rev-vdW-DF2's lattice (a = 3.811 Å), and is 6.6 Å thick, with its lowest 50% of atoms held. In rev-vdW-DF2's tests of this slab with Cl, CO and an adatom, a finer k-mesh than the energies' moved an energy of adsorption by up to 0.01 eV (0.6%), a wider cell (where the site was the same) by 0.04 eV (2.1%), and more held layers by 0.06 eV (3.0%), where the percentages are of those energies' mean size. The clean slab has no moment in rev-vdW-DF2, but r²SCAN+rVV10 has a magnetic state that is 3 meV an atom lower, which isn't used.", "method": "Plane-wave PAW DFT in our DFT code. rev-vdW-DF2 made the structures and vibrations, from starts that learned potentials proposed, and r²SCAN+rVV10, optB88-vdW and RPBE are single points on those structures. optB88-vdW is close kin to rev-vdW-DF2, so their agreement shows little. RPBE has no dispersion, so it binds large fragments too weakly, to the slab and to each other. A star marks what is adsorbed. Energies are electronic, with no zero-point energy unless they say so. PET-MAD ran with D3 dispersion. The slab is Rh100, with its lowest 50 atoms held, in a cell of 1.57 nm² by 22.5 Å, with a dipole correction. Its k-mesh is 2×2 shifted for structures and 3×3 for energies, which are extrapolated from a Gaussian smearing of 0.2 eV. Each energy had a search for lower electronic states. rev-vdW-DF2's also tested for a magnet, and the other methods have spin only where it found one. In a bond or a structure the slab's atoms are marked (s) and the layer's (l), and z is from the slab's highest atom under the layer alone. Atoms count as bonded within 1.22 times the sum of their covalent radii plus 0.1 Å, and hollows of different stacking aren't told apart. Wavenumbers are with the slab held still, so by the reduced mass the stretch of a bond to one of its atoms is too low, by up to about half where that atom is much the lighter. The layer is held still too, so the stretch of a heavy atom's bond to one of its light atoms can be several times too low. The layer serves as the surface. Its atoms stay near their places in the lowest arrangement found in which all touch the slab, and none of the slab's moves by over about 1.8 Å. Each energy is taken against that layer alone. Whatever the equation names is added to the whole layer. Whether such a layer would form, or last at a process's temperature, isn't tested here.", "the_layer_alone_in_rev-vdW-DF2": {"copies_by_their_bonds": {"Si to 3 Rh": 25}, "contacts_of_bonding_length_between_copies": {"Si–Si": 75}}, "known_errors": ["Against 9 binding energies of H, O and small molecules on Ru, Rh and Ir, derived from measurements, the mean absolute error was 0.33 eV (29% of the mean size) in rev-vdW-DF2, 0.49 (43%) in r²SCAN+rVV10, 0.33 (29%) in optB88-vdW and 0.29 (25%) in RPBE. In rev-vdW-DF2, all of them were too strong. RPBE's error is mostly that of NH₃ and two alkanes, which it binds too weakly or not at all. In rev-vdW-DF2, 7 differences between them of over 0.2 eV (0.61 on average) were 25% off, and 100% had the right sign. So rev-vdW-DF2 missed our pass mark (0.2 eV and 25%, with differences under 50% off and 85% right in sign). Trends between faces are barely tested. No measured case had a halogen, a precursor or a large ligand, or was on Mo or a compound.", "That check is of clean faces. Among spectators only two values were checked, water's binding among O on Ru and CO's barrier to burning among O on Rh (with 0.44 of a layer, against the measured 0.5), and the mean absolute error was 0.18 eV (20% of the mean size) in rev-vdW-DF2, 0.33 (37%) in r²SCAN+rVV10, 0.18 (21%) in optB88-vdW and 0.27 (30%) in RPBE. These are too few for a pass.", "A lower arrangement may exist. A fragment that is no step's reactant has seldom had such a start.", "Of 161 random states and tops on covered faces, a search twice as long from another seed found one lower by over 0.1 eV for 29 (18%), by 1.12 eV at most, and only a higher one for 25. It found one for 1 of the 2 that had none.", "In 14 random cases with no spin in the narrower cells, VASP's r²SCAN+rVV10 gave the saddles' heights over their two ends within 0.008 eV of this program's on average (1.0% of their mean size), and 0.04 eV at worst."], "search": "The learned potential PET-MAD relaxed 32 starts. Another learned potential relaxed the lowest again, with more starts. DFT relaxed 2 of the proposed structures.", "reaction": "0.5 H2(g) → H*", "its_energy_eV": {"covered": {"rev-vdW-DF2": -0.03, "r²SCAN+rVV10": -0.18, "optB88-vdW": -0.02, "RPBE": 0.09, "range": "0.27 eV, of values near zero (0.16 eV without RPBE)", "signs": "differ, but only by RPBE's"}, "clean": {"rev-vdW-DF2": -0.52, "r²SCAN+rVV10": -0.64, "optB88-vdW": -0.46, "RPBE": -0.37}}, "rise_from_the_clean_face_eV": {"rev-vdW-DF2": 0.49, "r²SCAN+rVV10": 0.45, "optB88-vdW": 0.44, "RPBE": 0.46, "range": "0.05 eV, 11% of their mean size (0.05 eV without RPBE)", "signs": "agree"}, "in_rev-vdW-DF2": {"bonded": "H to 1 Si", "bonded_on_the_clean_face": "H to 3 Rh", "bonds_to_the_slab_Å": {"H1–Si(l)": [1.49]}, "bader_charge_e": -0.59, "work_function_eV": {"the_layer_alone": 5.15, "with_it": 5.09}, "wavenumbers_cm-1": "492 496 2088", "structure_Å": "H1 0.00 0.00 3.32; Si(l) 0.00 -0.01 1.83"}, "notes": ["Some of the clean face's values are from a cell of another width."], "run_times": ["a search for a fragment's layers with the learned potential PET-MAD (133 atoms): 6,800 s on 16 vCPUs (Intel Xeon).", "anneals by molecular dynamics, and relaxations with a learned potential, and not DFT (125 atoms): 88 s on one shared H100.", "relaxations with a learned potential, and not DFT, 2 runs (125 to 126 atoms): 2 to 4 s each on one shared H100.", "rev-vdW-DF2 relaxation of a slab in our DFT code, 6 runs (125 to 126 atoms): 75 to 364 s each on 16 vCPUs (AMD EPYC, Intel Xeon).", "rev-vdW-DF2 single point on a slab in our DFT code, with a search for lower electronic states, 3 runs (125 to 126 atoms): 65 to 1,546 s each on 16 vCPUs (Intel Xeon).", "a search for a fragment's poses with the learned potential PET-MAD (126 atoms): 102 s on 16 vCPUs (AMD EPYC).", "r²SCAN+rVV10 single point on a slab in our DFT code, with a search for lower electronic states, 2 runs (125 to 126 atoms): 282 to 370 s each on 16 vCPUs (AMD EPYC).", "optB88-vdW single point on a slab in our DFT code, with a search for lower electronic states, 2 runs (125 to 126 atoms): 120 to 223 s each on 16 vCPUs (Intel Xeon).", "RPBE single point on a slab in our DFT code, with a search for lower electronic states, 2 runs (125 to 126 atoms): 83 to 85 s each on 16 vCPUs (AMD EPYC).", "rev-vdW-DF2 force constants of an adsorbate by finite differences in our DFT code (126 atoms): 214 s on 16 vCPUs (AMD EPYC)."]}